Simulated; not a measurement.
{"formula": "ZrTi2Co3", "space_group": "P4/mmm", "property": "optical response and colour of a metal", "method": {"name": "r²SCAN", "program": "dft", "known_error": "In our tests on 21 metals, its reflectance near 633 nm missed the measured one by 4 percentage points in the median, but by 19 to 28 in copper, TiN and AuAl₂, and in an earlier test by 38 in VN."}, "notes": ["The spectrum is that of independent particles, without local fields or spin–orbit coupling. The free electrons' damping isn't calculated, but taken as 0.1 eV. The transitions between bands are smeared by 0.1 eV, and their lifetimes, which would smooth peaks and dips, are left out.", "A reflectance is a flat surface's at normal incidence, and the colour is that of its mirror reflection in daylight. They and ε are means over polarisations. The film is free-standing and has that mean ε, and the sunlight is AM1.5G. The sphere is far smaller than the wavelength, and a value for a range is a mean over photon energy.", "These are the figures of the magnetic order that is given, and can change much with that order. The plasma energy and colour can be far off if the moments are false.", "The lowest plasmon is taken as the first energy at which ε₁ rises through zero with an ε₂ under 2, or under 5 if that zero is sharp. The strongest peak of energy loss can lie far higher. Over 8 eV ε₁ often grazes zero, so the plasmon can be many eV wide, and another zero could have counted. Its energy hasn't been tested against measurement.", "The remaining notes are on the crystal's structure and ground state.", "r²SCAN puts the magnetic metals Cr, Fe and Co too low in energy beside many of their compounds, so one that has been made can seem unstable, most of all where that element is among its competing phases.", "r²SCAN can give a metal moments that are too large, or that the real one lacks, and can choose the wrong order."], "values": {"unscreened_plasma_energy_of_free_electrons_eV": 4.1, "least_unscreened_plasma_energy_over_polarisations_eV": 3.17, "polarisation_of_plasmon_and_onset": "across c", "lowest_plasmon_eV": 15.78, "interband_onset_eV": null, "reflectance_percent": {"450 nm": 53, "550 nm": 49, "633 nm": 49, "650 nm": 49}, "permittivity_at_633_nm": {"ε1": 11, "ε2": 20}, "interband_ε2": {"0.5 eV": 62, "0.75 eV": 32, "1 eV": 18, "1.25 eV": 13, "1.5 eV": 15, "2 eV": 20, "3 eV": 24, "5 eV": 9.6}, "colour_CIELAB": {"L*": 76, "a*": 1, "b*": -4, "C*": 4}, "sunlight_absorbed_by_an_opaque_piece_percent": 47, "daylight_through_a_10_nm_film_percent": 21, "width_of_hyperbolic_range_eV": 0.0, "absorption_of_a_small_sphere_in_water_um2_per_um3": {"400 to 700 nm": 8.9, "700 to 1350 nm": 6.3}, "mean_interband_ε2_from_800_to_2500_nm": 24}, "structure": {"cell": {"a": 3.047, "c": 9.266}, "sites": [["Zr", "1a", 0, 0, 0], ["Ti", "2g", 0, 0, 0.3403], ["Co", "1d", 0.5, 0.5, 0.5], ["Co", "2h", 0.5, 0.5, 0.1892]], "relaxed_in": "r²SCAN", "starting_structure": "a calculated one from the Alexandria database"}, "ground_state": {"method": "r²SCAN", "program": "dft", "energy_above_hull_meV_per_atom": 24, "magnetic_order": "ferromagnetic"}, "notes_on_the_results": {"notes": ["The free electrons' plasma energy is 4.10 eV (4.5 across c and 3.2 along c). The plasmon is given for light polarised across c, where the crystal conducts best. That polarisation's ε₁ first rises through zero at 1.19 eV, but with an ε₂ of 13 that is too damped to count as a plasmon. The lowest zero that is sharp, or has little loss, is the plasmon at 15.78 eV.", "Up to 8 eV, the mean ε₂ of the transitions between bands has a local peak of 25 at 3.1 eV. For light polarised across c, the ε₂ of the transitions between bands is already over 1 at 0.3 eV, the lowest energy that is looked at, so no onset is given. A clear window, in which it stays under 1 just above the plasmon, is looked for only where the plasmon lies under 5 eV.", "Between 0.5 and 5 eV, a small sphere of it in water absorbs with its most prominent peak at 1.18 eV, where its cross-section for each volume is 8.5 μm² per μm³ and ε is −0.51 + 13i for the polarisation that absorbs most. By 5 eV that cross-section has risen further, to 54. The sphere's plasmon needs ε₁ near −3.5 and a small ε₂.", "From 0.3 eV, the lowest energy that is looked at, to 0.44 eV, ε₁ is negative for one polarisation and positive for another, and that is the widest of several such stretches. But to count as hyperbolic it has to be larger in size than ε₂ in both, and no such range is 0.05 eV wide. Within that stretch it comes nearest at 0.35 eV, where ε is −138 + 113i across c and 23 + 120i along c."]}, "run_times": {"this_property": ["r²SCAN single point with independent-particle optics (6 atoms, 1,024 k-points, 58 empty bands, k·p interpolation between the k-points, spin-polarised): 11 min on 4 vCPUs (AMD EPYC)."]}}